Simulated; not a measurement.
{"material": "amorphous SiO₂/largely crystalline HfO₂ with an oxide layer of 75% Yb and 25% Sr", "family": "dipole layers between amorphous silica and largely crystalline hafnia", "design": {"dopant": "Yb", "codopant": "Sr", "share": 25}, "added_cations_1e14_per_cm2": {"Sr": 1.81, "Yb": 5.44}, "method": "Learned potentials made this structure. NEP89 quenched the two films, and PET-MAD relaxed them, and then, with every mass set to 25 u, melted the middle of the stack at 5000 K, held it at 3200 K for 4.5 ps, cooled it to 1400 K in 9 ps and then to 100 K, and relaxed it. r²SCAN in VASP at 420 eV (PAW, Γ point, dipole correction) then relaxed it for up to 12 steps, towards 0.12 eV/Å. Atoms tagged 0 stayed where the potentials put them, and those tagged 2 moved as one body. A threshold shift is the vacuum step of a blank, which is the same stack with a layer of HfO₂, less this stack's. The learned potential is poor for open 4f shells, so it melted Lu in place of Yb, and only the DFT relaxation tells the two apart. There Yb is trivalent, with its 4f electrons held in the core, so their levels are left out of the gap. Our DFT code has no PAW file of Eu, Gd or Yb with 4f in the core, so VASP calculated these cells. The undoped ones are our DFT code's.", "check_against_measurements": "This method missed its check: for six elements, differences between mean shifts were 0.32 V off, where 0.25 was allowed and predicting no change gives 0.44. That supports a large change's direction, and not its size. The other quantities are unchecked. Measured with Sr alone, in other stacks: the most negative of five caps of unknown dose (Kirsch et al., Applied Physics Letters, 2008), whose shifts were 0.25 to 0.6 V in size (Sivasubramani et al., VLSI Symposium 2007). No measured shift was compared for Yb.", "limits": "There is no silicon channel, gate metal or fixed charge, and the layer was put at the interface by hand. The potentials have no explicit long-range electrostatics. PET-MAD's energies favour large dipoles more than r²SCAN's do, so it probably exaggerates differences between layers. The slab's free faces can set its gap. The melt's height is fixed by an assumed volume for each oxide, which the added thickness mostly repeats.", "note": "This is one small glass. Its step scatters from glass to glass by 0.6 to 1.2 V, depending on the layer, so only the mean of many is a prediction. A state's shares are of its weight inside VASP's PAW spheres, and another division would give other shares.", "zero_of_the_shifts": "The blank only adds HfO₂ to HfO₂, which should shift nothing, yet its vacuum step lies 0.26 ± 0.05 V from that of the stack with no layer, for an unknown cause. So the zero of these shifts is unsure by about that much, and those from the blank were mostly more negative than the measured ones.", "threshold_shift_of_all_cells_V": {"mean": -0.468, "standard_error": 0.078, "cells": 127, "mean_from_the_stack_with_no_layer": -0.205}, "r2SCAN": {"vacuum_step_hafnia_less_silica_eV": -2.522, "slab_gap_eV": 3.111, "highest_filled_state_shares": {"O": 0.96, "Si": 0.01, "Hf": 0.0, "Yb": 0.03, "Sr": 0.0}, "lowest_empty_state_shares": {"O": 0.14, "Si": 0.0, "Hf": 0.86, "Yb": 0.0, "Sr": 0.0}, "threshold_shift_V": 0.937, "largest_force_left_eV_per_angstrom": 0.145, "dopants": {"Sr": {"effective_coordination_number": 6.83, "oxygen_bond_angstrom": 2.712, "share_of_its_oxygens_on_Si": 0.62, "share_of_its_oxygens_on_Hf": 0.54}, "Yb": {"effective_coordination_number": 4.64, "oxygen_bond_angstrom": 2.168, "share_of_its_oxygens_on_Si": 0.76, "share_of_its_oxygens_on_Hf": 0.44}}, "Si_O_Si_bridges": 36, "oxygens_on_one_Si": 24, "O_O_bonds": 0}, "structure_from_the_learned_potentials": {"cell_angstrom": [10.5, 10.5, 29.0], "elements": "O O Si O O O O Si O O O Si O O O Si O Si Si O O O O O O O Si O Si Si O O O Si O O Si O Si O Si O O O O Si O O Si O Si O O O O Si O O Si O O Si Si O O Si Si O Si Si O O O Hf O Hf O Hf Hf Hf Hf Hf O O O O O Hf O O O O O O O Hf O Hf O Hf O Hf O O Hf O Hf O Hf O O O Hf O O O O Hf O O O O O Hf O Hf Hf O O O Hf O Hf O O O O Hf O Hf O O O O Yb O O O Yb O O O O Yb O O O Yb O Sr Yb Yb Sr", "tags": "0111011001111001111101001101100101010000011001100000110001111011000011011112221212222212111212112221222111221211112221221212112112111111222221211111111111111111111", "positions_angstrom": [[8.967, 6.445, 8.246], [0.792, 0.652, 12.799], [9.742, 0.605, 12.27], [5.006, 6.653, 9.919], [9.405, 0.626, 8.132], [2.724, 1.95, 15.312], [9.152, 4.9, 10.318], [9.169, 3.607, 6.377], [5.308, 5.463, 5.418], [3.876, 0.423, 12.658], [4.518, 4.073, 17.855], [6.364, 3.378, 14.865], [3.394, 6.086, 12.125], [7.286, 8.563, 8.009], [1.901, 3.538, 7.658], [9.667, 7.377, 14.034], [8.497, 4.432, 13.262], [2.015, 4.196, 9.129], [8.943, 0.129, 9.533], [2.698, 9.98, 9.89], [4.008, 9.13, 7.498], [3.61, 4.709, 9.215], [6.119, 5.39, 7.85], [0.86, 5.498, 8.919], [7.396, 0.641, 9.634], [9.005, 1.829, 13.026], [3.455, 10.267, 8.494], [8.647, 9.878, 12.389], [4.279, 9.871, 13.776], [6.698, 5.622, 6.299], [3.082, 10.198, 5.336], [2.964, 8.958, 14.061], [2.336, 0.606, 7.67], [4.133, 1.483, 15.926], [7.866, 4.524, 5.952], [9.88, 0.828, 10.659], [9.377, 0.523, 6.505], [7.292, 7.122, 5.943], [1.704, 3.716, 6.056], [3.676, 7.601, 5.203], [1.979, 0.696, 6.075], [5.806, 9.768, 10.944], [3.497, 3.062, 12.422], [3.804, 6.419, 7.382], [4.608, 0.813, 9.016], [5.063, 3.082, 12.046], [5.446, 2.422, 15.805], [8.884, 2.026, 6.052], [8.414, 7.812, 8.92], [9.402, 3.874, 7.962], [4.685, 5.792, 8.574], [0.396, 0.261, 5.927], [1.807, 3.055, 10.246], [3.999, 1.388, 17.541], [2.661, 4.949, 5.493], [9.754, 5.168, 8.867], [0.123, 4.007, 5.694], [1.617, 4.807, 17.657], [4.031, 2.693, 18.546], [4.589, 0.073, 15.289], [7.727, 7.435, 10.416], [7.172, 8.71, 6.375], [8.982, 3.118, 13.981], [5.594, 2.004, 10.986], [8.358, 9.813, 6.006], [4.127, 9.036, 5.882], [3.829, 6.07, 5.8], [2.122, 2.226, 5.499], [4.808, 6.063, 11.431], [5.834, 0.66, 10.113], [5.762, 9.239, 5.709], [9.337, 9.038, 9.454], [5.931, 6.848, 12.357], [7.066, 8.692, 11.98], [9.638, 3.243, 17.402], [3.828, 9.353, 22.263], [0.327, 5.471, 23.742], [2.075, 1.516, 23.366], [6.693, 8.01, 18.424], [7.324, 4.109, 22.273], [5.711, 5.116, 19.545], [2.077, 6.768, 23.371], [9.066, 5.519, 21.791], [7.328, 7.916, 23.797], [9.064, 0.268, 21.779], [0.326, 7.914, 23.793], [0.571, 6.772, 19.805], [0.326, 4.105, 22.268], [9.617, 8.766, 14.944], [5.894, 9.778, 17.954], [5.246, 2.31, 19.534], [5.579, 8.238, 21.982], [4.202, 6.904, 15.27], [2.075, 5.518, 21.787], [0.922, 7.854, 16.99], [0.058, 4.714, 16.41], [7.324, 2.664, 23.795], [7.326, 9.354, 22.263], [9.073, 2.992, 21.979], [9.133, 2.862, 19.209], [9.075, 8.238, 21.979], [0.325, 9.354, 22.264], [7.32, 0.222, 23.737], [0.051, 4.255, 20.091], [9.105, 6.144, 19.746], [10.453, 1.37, 19.552], [9.072, 1.518, 23.365], [5.574, 2.992, 21.981], [1.612, 8.239, 18.768], [5.577, 5.52, 21.789], [2.545, 2.591, 19.218], [7.207, 9.483, 20.13], [9.402, 7.839, 16.818], [7.594, 4.188, 19.919], [3.828, 0.219, 23.736], [2.078, 2.989, 21.976], [0.326, 2.662, 23.788], [9.096, 10.195, 19.348], [5.573, 0.269, 21.777], [3.826, 7.913, 23.793], [2.048, 5.059, 15.087], [2.076, 8.239, 21.979], [7.092, 6.642, 19.93], [5.578, 6.768, 23.375], [9.652, 6.294, 15.321], [1.902, 0.699, 19.67], [5.574, 1.514, 23.366], [6.196, 4.912, 15.194], [3.842, 4.619, 20.232], [0.318, 0.221, 23.736], [5.659, 0.352, 19.628], [5.977, 2.931, 13.366], [1.927, 5.165, 19.616], [7.314, 7.886, 16.474], [8.849, 8.05, 18.852], [0.481, 9.465, 20.118], [7.323, 5.472, 23.753], [9.075, 6.769, 23.375], [3.823, 2.661, 23.795], [3.826, 4.105, 22.27], [2.073, 0.266, 21.783], [2.949, 6.787, 18.758], [3.826, 5.471, 23.745], [9.237, 9.959, 17.357], [2.523, 6.899, 13.805], [7.822, 1.307, 19.13], [10.44, 3.353, 14.711], [5.795, 9.104, 13.683], [2.358, 1.078, 11.203], [1.917, 10.127, 18.041], [9.368, 5.832, 17.766], [3.797, 10.062, 20.075], [7.858, 2.724, 15.143], [7.805, 5.514, 11.664], [0.505, 7.197, 13.224], [5.439, 6.468, 18.079], [8.214, 7.238, 13.268], [3.56, 5.73, 16.848], [5.567, 4.566, 11.436], [7.257, 0.075, 15.903], [6.192, 6.957, 14.728], [2.01, 3.309, 13.926], [1.242, 10.102, 15.421]]}, "structure_after_r2SCAN": {"cell_angstrom": [10.5, 10.5, 29.0], "elements": "O O Si O O O O Si O O O Si O O O Si O Si Si O O O O O O O Si O Si Si O O O Si O O Si O Si O Si O O O O Si O O Si O Si O O O O Si O O Si O O Si Si O O Si Si O Si Si O O O Hf O Hf O Hf Hf Hf Hf Hf O O O O O Hf O O O O O O O Hf O Hf O Hf O Hf O O Hf O Hf O Hf O O O Hf O O O O Hf O O O O O Hf O Hf Hf O O O Hf O Hf O O O O Hf O Hf O O O O Yb O O O Yb O O O O Yb O O O Yb O Sr Yb Yb Sr", "tags": "0111011001111001111101001101100101010000011001100000110001111011000011011112221212222212111212112221222111221211112221221212112112111111222221211111111111111111111", "positions_angstrom": [[8.967, 6.445, 8.246], [0.778, 0.535, 12.733], [9.72, 0.521, 12.25], [4.965, 6.683, 9.907], [9.405, 0.626, 8.132], [2.728, 2.236, 15.112], [9.153, 4.917, 10.324], [9.169, 3.607, 6.377], [5.308, 5.463, 5.418], [3.878, 0.477, 12.509], [4.36, 4.264, 17.682], [6.386, 3.464, 14.777], [3.327, 6.04, 12.088], [7.286, 8.563, 8.009], [1.901, 3.538, 7.658], [9.596, 7.524, 13.906], [8.552, 4.31, 13.103], [2.008, 4.21, 9.124], [8.931, 0.132, 9.524], [2.696, 9.961, 9.886], [4.008, 9.13, 7.498], [3.613, 4.703, 9.22], [6.119, 5.39, 7.85], [0.86, 5.498, 8.919], [7.384, 0.622, 9.599], [9.016, 1.64, 13.209], [3.455, 10.267, 8.494], [8.607, 9.813, 12.282], [4.251, 9.983, 13.684], [6.698, 5.622, 6.299], [3.082, 10.198, 5.336], [2.93, 9.096, 14.009], [2.336, 0.606, 7.67], [4.086, 1.694, 15.777], [7.866, 4.524, 5.952], [9.821, 0.88, 10.664], [9.377, 0.523, 6.505], [7.292, 7.122, 5.943], [1.704, 3.716, 6.056], [3.676, 7.601, 5.203], [1.979, 0.696, 6.075], [5.768, 9.787, 10.91], [3.525, 3.096, 12.352], [3.804, 6.419, 7.382], [4.608, 0.813, 9.016], [5.084, 3.095, 11.991], [5.436, 2.589, 15.761], [8.884, 2.026, 6.052], [8.414, 7.812, 8.92], [9.402, 3.874, 7.962], [4.685, 5.792, 8.574], [0.396, 0.261, 5.927], [1.765, 3.088, 10.262], [3.866, 1.571, 17.384], [2.661, 4.949, 5.493], [9.754, 5.168, 8.867], [0.123, 4.007, 5.694], [1.479, 5.008, 17.505], [3.867, 2.888, 18.382], [4.53, 0.28, 15.143], [7.683, 7.427, 10.385], [7.172, 8.71, 6.375], [9.005, 3.07, 13.955], [5.661, 2.059, 10.917], [8.358, 9.813, 6.006], [4.127, 9.036, 5.882], [3.829, 6.07, 5.8], [2.122, 2.226, 5.499], [4.756, 6.074, 11.405], [5.835, 0.678, 10.086], [5.762, 9.239, 5.709], [9.333, 9.037, 9.478], [5.839, 6.908, 12.331], [7.004, 8.685, 11.891], [9.504, 3.45, 17.285], [3.644, 9.574, 22.05], [0.143, 5.693, 23.53], [1.891, 1.738, 23.153], [6.539, 8.192, 18.23], [7.14, 4.33, 22.06], [5.546, 5.321, 19.363], [1.893, 6.99, 23.158], [8.882, 5.74, 21.578], [7.144, 8.138, 23.585], [8.88, 0.49, 21.567], [0.142, 8.136, 23.581], [0.416, 7.004, 19.625], [0.142, 4.327, 22.055], [9.502, 8.915, 14.809], [5.732, 9.939, 17.753], [5.06, 2.477, 19.385], [5.395, 8.46, 21.769], [4.118, 6.969, 15.104], [1.891, 5.739, 21.575], [0.808, 8.053, 16.889], [-0.048, 4.867, 16.263], [7.14, 2.885, 23.582], [7.142, 9.576, 22.05], [8.889, 3.214, 21.766], [8.942, 3.057, 19.057], [8.891, 8.46, 21.766], [0.141, 9.575, 22.052], [7.137, 0.443, 23.524], [-0.123, 4.484, 19.914], [8.963, 6.368, 19.553], [10.265, 1.577, 19.377], [8.888, 1.739, 23.152], [5.39, 3.213, 21.769], [1.506, 8.475, 18.645], [5.394, 5.742, 21.576], [2.369, 2.781, 19.022], [7.022, 9.684, 19.934], [9.298, 8.01, 16.678], [7.395, 4.37, 19.746], [3.644, 0.44, 23.523], [1.894, 3.21, 21.763], [0.142, 2.883, 23.576], [8.918, 10.404, 19.14], [5.389, 0.49, 21.565], [3.643, 8.135, 23.58], [1.924, 5.288, 14.943], [1.892, 8.46, 21.766], [6.941, 6.821, 19.722], [5.394, 6.989, 23.163], [9.611, 6.454, 15.198], [1.697, 0.93, 19.477], [5.39, 1.736, 23.153], [6.267, 5.019, 15.0], [3.666, 4.806, 20.035], [0.134, 0.442, 23.523], [5.47, 0.526, 19.4], [6.001, 2.905, 13.311], [1.752, 5.396, 19.443], [7.223, 8.021, 16.334], [8.688, 8.255, 18.687], [0.302, 9.686, 19.927], [7.139, 5.693, 23.54], [8.891, 6.99, 23.162], [3.639, 2.882, 23.582], [3.642, 4.327, 22.057], [1.889, 0.488, 21.57], [2.801, 6.99, 18.634], [3.642, 5.692, 23.532], [9.097, 10.145, 17.18], [2.451, 7.071, 13.651], [7.648, 1.502, 18.947], [10.454, 3.405, 14.659], [5.761, 9.208, 13.638], [2.318, 1.081, 11.142], [1.748, 10.357, 17.87], [9.254, 6.029, 17.608], [3.609, 10.192, 19.885], [7.856, 2.798, 15.118], [7.771, 5.511, 11.636], [0.436, 7.394, 13.091], [5.265, 6.666, 17.9], [8.141, 7.258, 13.188], [3.389, 5.94, 16.725], [5.565, 4.603, 11.425], [7.194, 0.173, 15.582], [6.118, 7.057, 14.638], [1.985, 3.587, 13.717], [1.153, 10.328, 15.265]]}, "run_times": ["melt and quench of 2 cells with the learned potential PET-MAD, 64 runs (163 atoms): 2,283 to 5,986 s each on 4 vCPUs (AMD EPYC, Intel Xeon).", "r²SCAN relaxation in VASP, 127 runs (163 atoms): 1,312 to 5,011 s each on 16 vCPUs (AMD EPYC, Intel Xeon).", "HSE06 single point in VASP, 4 runs (163 atoms): 970 to 1,998 s each on 16 vCPUs (AMD EPYC)."]}